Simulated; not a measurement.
{"formula": "HfZr2C2", "space_group": "Immm", "property": "Bader charges", "method": {"name": "r²SCAN, with Bader's analysis of the density", "program": "our DFT code", "known_error": "In our tests on over 100 crystals, our DFT code's and VASP's mean charges of an element differed by 0.01 e in the median, and by about 0.3 e at most, in perchlorates, where our DFT code's match a calculation with all the electrons."}, "notes": ["A Bader charge is not an oxidation state: in a salt it's usually smaller, and in an alloy it also counts how the atoms share the space.", "Our own script averages the atoms' charges, and gives any maximum of the density on a bond between two like atoms of a non-metal or metalloid to those atoms.", "Electrons between the atoms, as in an electride, count as an atom's unless the density has a maximum there.", "The values leave out spin–orbit coupling."], "values": {"mean_charges_e": {"Hf": 1.32, "Zr": 1.56, "C": -2.22}, "mean_basin_volumes_Å3": {"Hf": 17.5, "Zr": 14.8, "C": 15.0}}, "structure": {"cell": {"a": 3.319, "b": 4.698, "c": 9.901}, "sites": [["Hf", "2a", 0, 0, 0], ["Zr", "4i", 0, 0, 0.3216], ["C", "4j", 0.5, 0, 0.1648]], "relaxed_in": "r²SCAN", "starting_structure": "a calculated one from the Alexandria database"}, "ground_state": {"method": "r²SCAN", "program": "our DFT code", "energy_above_hull_meV_per_atom": 70, "magnetic_order": "none"}, "run_times": {"this_property": ["Our DFT code, r²SCAN single point with Bader charges (5 atoms, 1,125 k-points): 15 s on 4 vCPUs (AMD EPYC)."]}}